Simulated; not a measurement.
{"formula": "InPa(BO3)2", "space_group": "C2/c", "property": "effective masses", "method": {"name": "r²SCAN without spin–orbit coupling or phonons, as the bare bands' conductivity masses, averaged over each edge's carriers at 300 K", "program": "The DFT code and BoltzTraP2 26.3.1"}, "notes": ["A carrier's mass is the harmonic mean over directions.", "The distance to the next band is the least at one k-point, among the states within 0.1 eV of the edge.", "A density-of-states mass gives the effective density of states at 300 K, and can lie under the conductivity mass where a band isn't parabolic.", "Values are capped at 50 mₑ. A heavier mass is only rough, and the interpolation's noise can make it far too light.", "In reality an actinide's 5f bands are much changed by spin–orbit coupling and by correlation, which are left out, so the figures for any edge that is made of them are only a rough guide.", "Coordinates of k are in the reciprocal axes of the conventional cell.", "The remaining notes are on the crystal's structure and ground state.", "Few compounds of Pa have been made, so a missing competing phase is likelier than usual.", "Where empty 5f levels set the gap, that in r²SCAN can be far narrower than a hybrid functional's, and we haven't tested it against measurement.", "With spin–orbit coupling a gap in r²SCAN is usually too narrow, so it needn't be nearer the real one than the gap without."], "caution": "Some of these results are doubtful; see the notes after them.", "structure": {"cell": {"a": 8.612, "b": 9.491, "c": 7.045, "beta": 110.03}, "sites": [["In", "4e", 0, 0.0981, 0.25], ["Pa", "4e", 0, 0.6004, 0.25], ["B", "8f", 0.2224, 0.3725, 0.2406], ["O", "8f", 0.069, 0.3768, 0.087], ["O", "8f", 0.1676, 0.2331, 0.7448], ["O", "8f", 0.2501, 0.4825, 0.3731]], "relaxed_in": "r²SCAN", "starting_structure": "a calculated one from the Alexandria database"}, "values": {"electron_mass_mₑ": "over 50", "electron_masses_by_direction_mₑ": {"along c": "over 50", "normal to the bc plane": "over 50", "along b": "over 50"}, "electron_density_of_states_mass_mₑ": 45, "effective_density_of_conduction_states_at_300_K_per_cm3": 7.5e+21, "conduction_bottom_at": "near k = (0.33, 0.24, 0.37)", "distance_to_the_next_conduction_band_eV": 0.0, "hole_mass_mₑ": 2.0, "hole_masses_by_direction_mₑ": {"at 4° from [10−1]": 1.6, "along b": 1.7, "at 8° from [101]": 3.2}, "hole_density_of_states_mass_mₑ": 2.1, "effective_density_of_valence_states_at_300_K_per_cm3": 7.4e+19, "valence_top_at": "Γ", "distance_to_the_next_valence_band_eV": 0.4}, "ground_state": {"method": "r²SCAN", "program": "dft", "energy_above_hull_meV_per_atom": 97, "magnetic_order": "none"}, "notes_on_the_results": {"notes": ["Electrons, whose edge lies at a point near k = (0.33, 0.24, 0.37): 70 mₑ along c, 200 normal to the bc plane and 280 along b, with a harmonic mean of 130. Their density-of-states mass, with all bands and valleys, is 44.7 mₑ. At the edge's own wavevector, the next band lies 0.03 eV higher. Among the states within 0.1 eV of the edge, that vertical distance falls to zero.", "HSE06 puts the conduction bottom at Γ, so the electrons' masses may differ from these.", "The remaining notes are on the crystal's structure and ground state.", "Started from a learned potential's guess instead, DFT relaxes the crystal into another form, with space group C2/c and 14.68 Å³ per atom, which is 19 meV per atom lower, and which the energy above the hull doesn't count."], "on_the_method": {"known_error": "We have no test on bands as narrow as its electrons', whose masses depend strongly on the functional, and whose real carriers often hop as small polarons."}}, "run_times": {"this_property": ["r²SCAN single point with band energies, 5 runs (20 atoms, 45 k-points): from 10 s (bands at 72 k-points) to 31 s (bands at 284 k-points) on 16 vCPUs (Intel Xeon), summing to 1.8 min.", "r²SCAN single point with band energies (20 atoms, 45 k-points, bands at 1 k-point): 25 s on 4 vCPUs (Intel Xeon).", "BoltzTraP2, band interpolation and Boltzmann transport (20 atoms, 10 bands, 353 irreducible k-points): 8 s on 4 vCPUs (AMD EPYC).", "Together these used 32 vCPU-minutes."]}}